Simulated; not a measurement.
{"series": "Loss of NHtBu from MH(NHtBu) as a radical, in the gas", "what_changes": "the central atom, M", "about": "These values are gathered from the members' own records, and the series may have further members that aren't given here. A pair of members is compared in the methods that have both. The methods disagree on it if two put it in opposite orders, each by more than any stated margin, and it's otherwise too close to tell if one is within that margin. Signs are counted likewise. A percentage is null where the mean size is within the margin. Agreement between methods doesn't show that they're right.", "quantities": [{"quantity": "the reaction's enthalpy at 298 K, in kJ/mol", "methods_and_checks": ["Single points, in Gaussian bases, on PBE0-D3(BJ) structures, with shared vibrational and spin–orbit terms. CCSD(T) is in a triple-zeta basis, with MP2's correction to quadruple zeta. A member may never have been made. The check that follows covers only the members that are marked as within it. On 36 measured main-group bond enthalpies (nearly all to H, halogens or alkyls, and none of them to Ga or In), ωB97M-V is off by a mean of 10 kJ/mol (3.1%), and passes the marks that were set beforehand."], "members": [{"member": "ZnH(NHtBu)", "ωB97M-V": 329.5, "PBE0-D3(BJ)": 313.3, "r²SCAN-D4": 311.0, "ωB97M(2)": 340.4, "CCSD(T)": 352.1}, {"member": "SeH(NHtBu)", "ωB97M-V": 218.6, "PBE0-D3(BJ)": 218.5, "r²SCAN-D4": 205.2, "ωB97M(2)": 229.7, "CCSD(T)": 222.5}, {"member": "TeH(NHtBu)", "note": "TeH has a degenerate ground state, whose spin–orbit lowering (about 22 kJ/mol to first order) is treated only roughly, and may be missed in part or wholly. Every method shares that error.", "ωB97M-V": 189.2, "PBE0-D3(BJ)": 188.7, "r²SCAN-D4": 174.7, "ωB97M(2)": 200.9, "CCSD(T)": 196.1}], "agreement": {"margin": 4.0, "all methods": {"on_each_member's_sign": {"agree": 3, "disagree": 0}, "on_each_pair's_order": {"agree": 3, "disagree": 0}}, "PBE0-D3(BJ) against ωB97M-V": {"on_each_member's_sign": {"agree": 3, "disagree": 0}, "on_each_pair's_order": {"agree": 3, "disagree": 0}, "mean_difference": -5.6, "mean_absolute_difference_as_percent_of_the_mean_size": 2.3, "mean_absolute_difference_in_changes_between_members_as_percent_of_their_mean_size": 11.5}, "r²SCAN-D4 against ωB97M-V": {"on_each_member's_sign": {"agree": 3, "disagree": 0}, "on_each_pair's_order": {"agree": 3, "disagree": 0}, "mean_difference": -15.5, "mean_absolute_difference_as_percent_of_the_mean_size": 6.3, "mean_absolute_difference_in_changes_between_members_as_percent_of_their_mean_size": 3.6}, "ωB97M(2) against ωB97M-V": {"on_each_member's_sign": {"agree": 3, "disagree": 0}, "on_each_pair's_order": {"agree": 3, "disagree": 0}, "mean_difference": 11.2, "mean_absolute_difference_as_percent_of_the_mean_size": 4.6, "mean_absolute_difference_in_changes_between_members_as_percent_of_their_mean_size": 0.6}, "CCSD(T) against ωB97M-V": {"on_each_member's_sign": {"agree": 3, "disagree": 0}, "on_each_pair's_order": {"agree": 3, "disagree": 0}, "mean_difference": 11.1, "mean_absolute_difference_as_percent_of_the_mean_size": 4.5, "mean_absolute_difference_in_changes_between_members_as_percent_of_their_mean_size": 13.3}}}, {"quantity": "the length of the bond that breaks, in Å", "methods_and_checks": ["Relaxed in PBE0-D3(BJ), in the DFT code. On 33 measured gas-phase bond lengths, PBE0-D3(BJ) is off by a mean of 0.009 Å (0.5%), and passes the marks that were set beforehand."], "members": [{"member": "ZnH(NHtBu)", "PBE0-D3(BJ)": 1.801}, {"member": "SeH(NHtBu)", "PBE0-D3(BJ)": 1.836}, {"member": "TeH(NHtBu)", "PBE0-D3(BJ)": 2.014}]}]}